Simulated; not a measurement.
{"formula": "CoNi2InC", "space_group": "P4/mmm", "property": "magnetic ground state among collinear orders", "method": {"name": "r²SCAN", "program": "dft", "known_error": "On metals of V to Ni other than oxides and halides in our tests, it told rightly whether a magnet has a net moment or is an antiferromagnet in 82 of 96, made strong magnets' net moments 14% too large on average, and gave moments to 13 of 22 that have no magnetic order. Its competing phases and elements may have used any of our builds. Put on one zero, their energies agreed within 0.13 meV per atom in nine of ten, but about one magnetic run in fifty ended in another state."}, "notes": ["The moments are spins alone, and a site's is that within a sphere whose radius is about 0.4 of its atom's shortest bond.", "Moments that are too large can reverse the polarisation's sign, as they do in iron.", "r²SCAN puts the magnetic metals Cr, Fe and Co too low in energy beside many of their compounds, so one that has been made can seem unstable, most of all where that element is among its competing phases.", "In our tests r²SCAN made most magnetic metals' net moments too large, a few by over half. A weak moment can be several times too large, and even a large one may not be real."], "caution": "Some of these results are doubtful; see the notes after them.", "structure": {"cell": {"a": 3.857, "c": 3.796}, "sites": [["Co", "1a", 0, 0, 0], ["Ni", "2e", 0, 0.5, 0.5], ["In", "1c", 0.5, 0.5, 0], ["C", "1b", 0, 0, 0.5]], "relaxed_in": "r²SCAN", "starting_structure": "a calculated one from the Alexandria database"}, "values": {"magnetic_order": "ferromagnetic", "kind_of_order_is_decided_in_this_method": true, "net_moment_μB_per_formula_unit": 1.41, "magnetisation_T": 0.29, "site_moments_μB": {"Co": 1.19, "Ni": 0.1, "C": 0.03}, "spin_polarisation_at_fermi_level_percent": -8, "list_of_orders": [{"order": "parallel spins", "energy_meV_per_magnetic_atom": 0}, {"order": "spins opposed in half of the Co–Co pairs at 3.80 Å and none at 3.86 Å", "energy_meV_per_magnetic_atom": 24}, {"order": "spins opposed in all of the Co–Co pairs at 3.80 Å and all at 3.86 Å", "energy_meV_per_magnetic_atom": 29}, {"order": "spins opposed in all of the Co–Co pairs at 3.80 Å and none at 3.86 Å", "energy_meV_per_magnetic_atom": 49}]}, "ground_state": {"method": "r²SCAN", "program": "dft", "energy_above_hull_meV_per_atom": 98}, "notes_on_the_results": {"notes": ["By their coarse meshes of k-points, the list's energies can be several meV off.", "The polarisation is averaged over about 0.1 eV, and is negative since it favours the minority spin.", "This is the lowest state found from eight collinear starts. The list's distances and energies, per Co, are from rougher runs with fewer k-points, on the structure relaxed from parallel spins. With the two compared states relaxed and with the full k-points, the best other state of short period (spins opposed in all of the pairs at 3.80 Å and all at 3.86 Å) lies 28 meV per Co higher. An order that turns over less often, as with two layers up and two down, or unevenly, as with one spin in four, lies closer to parallel spins, at +24 meV per Co in the rougher runs, but isn't counted as the best other state. The list leaves out further states, from +55 up."]}}